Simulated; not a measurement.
{"material": "amorphous Si₈₀B₂₀ oxynitride with 30% N", "nominal_atomic_percent": {"B": 7.54, "N": 18.69, "O": 43.61, "Si": 30.16}, "how_its_cells_were_made": "The learned potential PET-MAD-S 1.6 cooled 6 melts of about 100 atoms (starting temperature 4200 to 4500 K) at 120 K/ps, with its pressure corrected to DFT's, to 45% of their starting temperature, and then to 300 K in a few ps. VASP, in r²SCAN+rVV10 without spin, then relaxed each glass's atoms and volume at 0 K. Springs kept the hot anions from pairing. So fast a quench leaves more disorder than a real glass has, and the composition may really crystallise or unmix.", "cell": "Number 6 of 6. One cell's values scatter about the glass's.", "atoms_in_the_cell": {"B": 8, "N": 18, "O": 43, "Si": 29}, "structure": {"method": "A learned potential's quench, last relaxed in r²SCAN+rVV10 by our DFT code.", "cubic_cell_side_angstrom": 10.788, "positions_angstrom": {"B": [[5.71, 7.83, 2.43], [10.67, 8.62, 5.08], [7.18, 0.47, 10.1], [9.76, 5.47, 8.81], [10.14, 1.22, 7.16], [3.29, 6.48, 6.21], [9.14, 9.16, 3.15], [9.77, 2.58, 1.87]], "N": [[7.66, 1.86, 4.57], [7.71, 10.36, 6.06], [8.91, 4.3, 4.88], [7.26, 5.69, 1.22], [3.87, 2.56, 9.76], [5.74, 3.37, 4.56], [1.58, 0.84, 3.54], [10.73, 1.58, 1.38], [10.25, 6.83, 8.72], [9.0, 8.8, 7.91], [2.88, 3.46, 3.87], [8.54, 8.44, 2.11], [10.07, 4.53, 7.69], [9.27, 10.71, 3.16], [8.1, 7.77, 10.36], [3.26, 5.26, 5.42], [1.82, 0.5, 10.42], [7.74, 10.6, 0.51]], "O": [[6.07, 8.49, 1.28], [1.94, 8.48, 9.95], [0.81, 9.79, 1.57], [4.91, 5.13, 2.97], [6.53, 0.71, 2.73], [8.46, 2.24, 1.79], [0.33, 1.97, 7.7], [10.2, 3.7, 2.47], [8.75, 5.17, 9.7], [5.78, 9.1, 4.58], [1.36, 3.32, 10.34], [5.03, 9.72, 6.92], [9.59, 8.49, 4.25], [4.02, 7.5, 5.67], [0.93, 3.51, 5.77], [9.27, 0.66, 8.02], [4.62, 0.75, 0.35], [2.05, 3.88, 8.0], [4.69, 6.12, 0.75], [10.37, 9.36, 10.18], [7.43, 3.91, 6.73], [8.54, 6.4, 6.62], [3.86, 0.25, 8.61], [4.42, 7.84, 2.87], [2.54, 9.13, 7.57], [0.7, 9.67, 4.95], [5.55, 3.52, 0.95], [6.71, 1.76, 10.16], [2.71, 0.39, 6.12], [10.0, 1.04, 5.79], [6.2, 5.86, 9.49], [5.41, 0.8, 5.31], [2.54, 2.29, 1.5], [4.21, 7.6, 9.25], [0.69, 5.3, 4.08], [9.3, 6.11, 2.99], [4.34, 1.48, 3.2], [7.13, 10.53, 8.92], [2.63, 6.66, 7.44], [0.03, 7.72, 6.09], [3.14, 9.49, 4.24], [3.46, 5.17, 9.62], [6.63, 7.11, 3.22]], "Si": [[2.75, 7.9, 8.58], [7.99, 6.77, 2.41], [5.83, 1.65, 3.98], [6.03, 10.19, 5.74], [2.06, 10.53, 4.77], [1.34, 1.98, 0.47], [8.8, 4.79, 6.52], [7.38, 3.41, 5.14], [7.94, 0.71, 2.0], [4.33, 4.33, 4.26], [8.64, 0.62, 4.99], [2.72, 3.75, 9.46], [7.57, 8.91, 0.77], [9.48, 8.22, 9.46], [8.21, 10.26, 7.72], [9.66, 7.43, 7.18], [0.3, 0.3, 2.47], [1.87, 4.42, 4.82], [0.64, 3.51, 7.34], [2.84, 1.99, 3.05], [7.57, 6.09, 10.36], [9.98, 4.8, 3.65], [1.1, 9.7, 10.7], [5.63, 5.05, 1.54], [3.45, 0.88, 9.99], [3.56, 10.32, 7.23], [4.32, 8.42, 4.37], [4.65, 6.2, 9.93], [5.26, 2.25, 10.76]]}}, "density": {"method": "The volume that VASP's r²SCAN+rVV10 gave after the learned potential's quench.", "known_error": "It was 4% from the measured density (root mean square) in 45 oxide glasses and dense films.", "g_per_cm3": 2.43}, "thermal_conductivity": {"method": "Calculated by the harmonic theory of Allen and Feldman, in r²SCAN+rVV10 without spin, by our plane-wave PAW DFT code. That relaxed the cell's atoms again at its volume, to 0.003 eV/Å, and found its force constants by perturbation theory, at 500 eV and Γ. They were interpolated to 4×4×4 wavevectors, with the long-ranged forces of the Born charges. A mode's diffusivity sums its couplings to the others by the heat flux, and we gave that sum's delta function a Gaussian's standard deviation of 1.8 meV, which is four spacings of the lower half of the modes. The modes have Bose–Einstein statistics, and the structure is frozen at every temperature. Anharmonicity, the long free paths of sound waves, any electrons' heat and a film's interfaces are left out.", "known_error": "It usually reads low, and it failed its check on films. For about 55 bulk oxide glasses at room temperature, it gave a median 0.8 of the measured value, and 0.65 to 1.1 for eight in ten. About a quarter of those were measured as diffusivities, which we multiplied by our own heat capacities. For 19 oxide and nitride films the median was 0.8 too, but that range was 0.5 to 1.6, and it predicted the changes between one laboratory's films no better than assuming none. In–Zn and In–Ga–Zn oxides read 0.45 to 0.75, and no oxide of Hf or Zr could be checked. Other temperatures are nearly unchecked, and the cold values can be much lower still, as Si₃N₄'s was at 100 K.", "at_300_k_w_per_m_k": 0.971, "along_x_y_and_z_at_300_k_w_per_m_k": [1.02, 1.0, 0.898], "by_temperature_w_per_m_k": {"100 K": 0.421, "150 K": 0.624, "200 K": 0.774, "250 K": 0.886, "300 K": 0.971, "400 K": 1.09, "500 K": 1.17, "600 K": 1.22}}, "dielectric_response": {"method": "Perturbation theory in r²SCAN+rVV10 by our DFT code, on a shifted 2×2×2 mesh, with the ions' part from the harmonic modes at Γ. One soft mode can dominate that part in a cell.", "known_error": "These weren't themselves checked against measurements. In 356 oxide cells both constants were a median 2% above those of a method in VASP, whose static constant erred by about 25% against measured oxides. That one was 1.6 to 1.8 times too high for five of nine films with much La or Zr, and only 0.4 to 0.6 of the four highest measured constants, those of Nb₂O₅, SrTa₂O₆, LaLuO₃ and a bismuth borate.", "electronic_dielectric_constant": 2.66, "static_dielectric_constant": 4.96, "mean_born_charges_e": {"B": 2.24, "N": -2.06, "O": -1.7, "Si": 3.19}}, "run_times": ["r²SCAN+rVV10 relaxation, perturbation theory with a field and Allen–Feldman sums in our DFT code (98 atoms): 403 s on 16 vCPUs (AMD EPYC)."]}